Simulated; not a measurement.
{"formula": "SrPdCuAs2", "space_group": "P4/nmm", "property": "relaxed structure and formation energy", "method": {"name": "r²SCAN", "program": "dft", "known_error": "On compounds other than oxides and halides in our tests, it missed measured formation enthalpies by 0.06 eV per atom and volumes by 1.6% on average. Its competing phases and elements may have used any of our builds. Put on one zero, their energies agreed within 0.13 meV per atom in nine of ten, but about one magnetic run in fifty ended in another state."}, "notes": ["A learned potential took the relaxation's first steps, and DFT finished it. No distortion of lower symmetry was looked for, except any that an order of spins or orbitals brings, so the crystal may be unstable against one.", "The hull is built from a list of measured and predicted phases of these elements, in the same method. Most of those were relaxed by a learned potential and then loosely by DFT, which in a few left the potential's cell as it was.", "In our tests the cohesive energies of 22 transition metals missed by 0.4 eV per atom on average, and a compound carries its elements' errors in proportion.", "The states at the Fermi level are averaged over about 0.1 eV.", "A label such as As1 counts that element's sites, in the structure's order.", "The formation energy is relative to fcc Sr (ferromagnetic in r²SCAN, unlike the real metal; the moments lower that metal by about 8 meV per Sr atom), fcc Pd (ferromagnetic in r²SCAN, unlike the real metal; the moments lower that metal by about 10 meV per Pd atom), fcc Cu and black As (not its usual form).", "Our list of phases has no other structure of this formula, so none was compared."], "values": {"formation_energy_eV_per_atom": -0.7, "energy_above_hull_meV_per_atom": 31, "cohesive_energy_eV_per_atom": 3.81, "band_gap_eV": 0.0, "states_at_fermi_level_per_eV_per_atom": 0.43, "unenhanced_sommerfeld_coefficient_mJ_per_K2_per_mol_of_atoms": 1.01, "density_g_per_cm3": 7.04, "volume_Å3_per_atom": 19.23, "magnetic_order": "none", "dimensions_of_bonding": 3, "is_polar": false, "nearest_neighbours_Å": {"Cu–As": 2.44, "Pd–As": 2.57, "Sr–As": 3.29}, "neighbours": {"Sr": "8 As (4 at 3.29 and 4 at 3.34 Å) and 4 Pd at 3.33 Å [1 more As at 3.81 Å]", "Pd": "4 As at 2.57 Å, 4 Pd at 3.12 Å and 4 Sr at 3.33 Å [PdAs₄ tetrahedron, angles 105 to 118°]", "Cu": "5 As (1 at 2.44 and 4 at 2.50 Å) [distorted CuAs₅ square pyramid]", "As1": "4 Cu at 2.50 Å and 4 Sr at 3.29 Å", "As2": "1 Cu at 2.44 Å, 4 Pd at 2.57 Å and 4 Sr at 3.34 Å"}, "shortest_distances_of_other_pairs_Å": {"Sr–Cu": 3.37, "Cu–Cu": 3.89}, "lowest_mixture_of_other_formulas": [{"formula": "SrPd4As6", "space_group": "C2/c", "share_of_atoms": 0.4, "formation_energy_eV_per_atom": -0.581, "structure_is_by_analogy": true}, {"formula": "SrCuAs", "space_group": "P6_3/mmc", "share_of_atoms": 0.382, "formation_energy_eV_per_atom": -0.944, "structure_is_from": "the Materials Project"}, {"formula": "Sr2Pd3As3", "space_group": "Immm", "share_of_atoms": 0.145, "formation_energy_eV_per_atom": -0.951, "structure_is_by_analogy": true}, {"formula": "Cu", "share_of_atoms": 0.073}], "energy_above_that_mixture_meV_per_atom": 31}, "structure": {"origin_choice": 2, "cell": {"a": 4.419, "c": 9.848}, "sites": [["Sr", "2c", 0.25, 0.25, 0.253], ["Pd", "2a", 0.75, 0.25, 0], ["Cu", "2c", 0.25, 0.25, 0.6179], ["As", "2b", 0.75, 0.25, 0.5], ["As", "2c", 0.25, 0.25, 0.8658]], "relaxed_in": "r²SCAN", "before_relaxation": {"source": "a calculated one from the Open Quantum Materials Database", "space_group": "P4/nmm", "origin_choice": 2, "cell": {"a": 4.427, "c": 9.982}, "sites": [["Sr", "2c", 0.25, 0.25, 0.2527], ["Pd", "2a", 0.75, 0.25, 0], ["Cu", "2c", 0.25, 0.25, 0.6209], ["As", "2b", 0.75, 0.25, 0.5], ["As", "2c", 0.25, 0.25, 0.8667]]}}, "notes_on_the_results": {"notes": ["Through its 8 As, Sr shares faces with 4 Sr and 5 Cu, edges with 4 Sr and 4 Pd, and corners with 4 Sr, 8 Pd and 4 Cu. Through its 4 As, Pd shares edges with 4 Sr and 4 Pd, and corners with 8 Sr, 4 Pd (Pd–As–Pd 118°) and 4 Cu. Through its 5 As, Cu shares faces with 5 Sr, edges with 4 Cu, and corners with 4 Sr, 4 Pd and 4 Cu (Cu–As–Cu 125°).", "No lower state came from starting with parallel or opposed spins."]}, "run_times": {"relaxation_and_ground_state": ["The learned potential PET-MAD, first guess at the structure, which DFT may not use (10 atoms): 11 s on 4 vCPUs (AMD EPYC).", "r²SCAN single point, 9 runs (10 atoms): from 11 s (196 k-points, light settings) to 33 s (192 k-points, spin-polarised, light settings) on 4 vCPUs (Intel Xeon), summing to 3.4 min.", "r²SCAN single point, 3 runs (20 atoms, spin-polarised, light settings): from 19 s (98 k-points) to 36 s (96 k-points) on 16 vCPUs (Intel Xeon), summing to 76 s.", "r²SCAN relaxation (10 atoms, 196 k-points, 4 steps): 29 s on 4 vCPUs (Intel Xeon).", "r²SCAN single point with band energies (10 atoms, 256 k-points, bands at 126 k-points): 18 s on 16 vCPUs (Intel Xeon).", "Together these used 41 vCPU-minutes."]}}